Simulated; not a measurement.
{"formula": "C10H8CdClN3O2", "space_group": "P-1", "property": "orbital make-up of the electronic states", "method": {"name": "r²SCAN+rVV10, with Löwdin's projections of the states", "program": "our DFT code", "known_error": "In our tests on 61 crystals, our DFT code and VASP agreed within 0.05 eV on a centre and 1 point on a share nine times in ten, but another choice of orbitals often changes a share by 10 to 60% of itself, and typically moves a centre by 0.1 eV, or by 0.3 for an early metal's d and 0.7 for a metal's p."}, "notes": ["Our DFT code projects the states on free atoms' orbitals, made orthogonal by Löwdin's method, and our own script averages over energy, so counts and shares are approximate.", "A shell's centre is the mean energy of the middle 80% of its filled states, over all its element's atoms, and its marks are the means around their 10% and 90% points. Its count includes its share of the bonds, so a formally empty shell has one too.", "What a shell has below the lowest energy that is counted, as in the 2s bands of N, O and F, is left out, so its count can be short.", "In our tests against measurement (in arXiv:1505.05245 and arXiv:2007.11150), r²SCAN put the d states of Zn and Cd 1.6 to 3.2 eV too high.", "Energies are from the valence-band top, and states are counted down to −12 eV, or −17 for Cd 4d. A shell may have gaps between its marks, so its centre is a mean and needn't be a level. Weight in a distant band can pull a mark far out, and the centre too.", "The shares of the highest filled and the lowest empty state are means over any states that are degenerate with them. Those within 0.3 eV can differ, since a flatter band nearby can outweigh that state.", "The rest of the states lies in shells that aren't named, such as most elements' outer s, or in no orbital, as between the atoms. Most metals' empty p shells aren't projected on, so their neighbours' counts and shares take in part of that weight.", "The remaining notes are on the crystal's structure and ground state.", "The gap in r²SCAN+rVV10 is typically 20 to 30% too narrow, by our tests."], "structure": {"cell": {"a": 7.847, "b": 8.47, "c": 9.023, "alpha": 88.19, "beta": 75.82, "gamma": 70.32}, "sites": [["Cd", "2i", 0.0569, 0.303, 0.3754], ["C", "2i", 0.0629, 0.2761, 0.0224], ["C", "2i", 0.0916, 0.7772, 0.8968], ["C", "2i", 0.1116, 0.2773, 0.8635], ["C", "2i", 0.2139, 0.8344, 0.9524], ["C", "2i", 0.2431, 0.0111, 0.4802], ["C", "2i", 0.2633, 0.3249, 0.7933], ["C", "2i", 0.3024, 0.3692, 0.0404], ["C", "2i", 0.3309, 0.8672, 0.8231], ["C", "2i", 0.3527, 0.849, 0.5417], ["C", "2i", 0.362, 0.3708, 0.8827], ["O", "2i", 0.0968, 0.111, 0.5654], ["O", "2i", 0.3108, 0.0371, 0.344], ["N", "2i", 0.1328, 0.7751, 0.7437], ["N", "2i", 0.1569, 0.323, 0.1091], ["N", "2i", 0.2783, 0.829, 0.701], ["H", "2i", 0.0346, 0.2395, 0.7953], ["H", "2i", 0.2162, 0.8519, 0.0698], ["H", "2i", 0.3017, 0.3289, 0.6699], ["H", "2i", 0.3568, 0.7424, 0.4741], ["H", "2i", 0.3715, 0.4067, 0.1164], ["H", "2i", 0.4458, 0.9143, 0.8064], ["H", "2i", 0.4816, 0.4081, 0.831], ["H", "2i", 0.4956, 0.8457, 0.5284], ["Cl", "2i", 0.2373, 0.4932, 0.424]], "relaxed_in": "r²SCAN+rVV10", "starting_structure": "a measured one from the Crystallography Open Database"}, "values": {"filled_shells": {"Cd 4d": {"electrons_per_atom": 10.0, "centre_eV": -6.71, "lower_mark_eV": -7.1, "upper_mark_eV": -5.3}, "C 2p": {"electrons_per_atom": 2.7, "centre_eV": -5.12, "lower_mark_eV": -9.7, "upper_mark_eV": -1.2}, "O 2p": {"electrons_per_atom": 4.7, "centre_eV": -2.97, "lower_mark_eV": -6.9, "upper_mark_eV": -0.6}, "N 2p": {"electrons_per_atom": 3.3, "centre_eV": -4.72, "lower_mark_eV": -9.8, "upper_mark_eV": -0.9}, "H 1s": {"electrons_per_atom": 0.7, "centre_eV": -5.99, "lower_mark_eV": -9.8, "upper_mark_eV": -3.5}, "Cl 3p": {"electrons_per_atom": 5.7, "centre_eV": -1.81, "lower_mark_eV": -3.5, "upper_mark_eV": -1.0}}, "shares_within_0.3_eV_of_the_valence_band_top_percent": {"C 2p": 62, "N 2p": 25, "O 2p": 9, "Cl 3p": 1, "H 1s": 1, "the rest": 2}, "shares_within_0.3_eV_of_the_conduction_band_bottom_percent": {"C 2p": 56, "N 2p": 37, "H 1s": 1, "the rest": 6}, "shares_of_the_highest_filled_state_percent": {"C 2p": 59, "N 2p": 26, "O 2p": 10, "Cl 3p": 2, "H 1s": 1, "the rest": 2}, "shares_of_the_lowest_empty_state_percent": {"C 2p": 55, "N 2p": 38, "the rest": 6}}, "ground_state": {"method": "r²SCAN+rVV10", "program": "our DFT code", "energy_above_hull_meV_per_atom": 212, "magnetic_order": "none"}, "run_times": {"this_property": ["Our DFT code, r²SCAN+rVV10 single point with density of states (50 atoms, 48 k-points, 392-point k-mesh for the density of states): 2.2 min on 16 vCPUs (AMD EPYC)."]}}